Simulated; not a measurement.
{"formula": "ScRu2Si", "space_group": "Cmcm", "property": "optical response and colour of a metal", "method": {"name": "r²SCAN", "program": "dft", "known_error": "In our tests on 21 metals, its reflectance near 633 nm missed the measured one by 4 percentage points in the median, but by 19 to 28 in copper, TiN and AuAl₂, and in an earlier test by 38 in VN."}, "notes": ["The spectrum is that of independent particles, without local fields or spin–orbit coupling. The free electrons' damping isn't calculated, but taken as 0.1 eV. The transitions between bands are smeared by 0.1 eV, and their lifetimes, which would smooth peaks and dips, are left out.", "A reflectance is a flat surface's at normal incidence, and the colour is that of its mirror reflection in daylight. They and ε are means over polarisations. The film is free-standing and has that mean ε, and the sunlight is AM1.5G. The sphere is far smaller than the wavelength, and a value for a range is a mean over photon energy.", "The lowest plasmon is taken as the first energy at which ε₁ rises through zero with an ε₂ under 2, or under 5 if that zero is sharp. The strongest peak of energy loss can lie far higher. Over 8 eV ε₁ often grazes zero, so the plasmon can be many eV wide, and another zero could have counted. Its energy hasn't been tested against measurement."], "values": {"unscreened_plasma_energy_of_free_electrons_eV": 4.18, "least_unscreened_plasma_energy_over_polarisations_eV": 2.32, "polarisation_of_plasmon_and_onset": "along c", "lowest_plasmon_eV": 20.4, "interband_onset_eV": null, "reflectance_percent": {"450 nm": 49, "550 nm": 50, "633 nm": 49, "650 nm": 50}, "permittivity_at_633_nm": {"ε1": 3.5, "ε2": 17}, "interband_ε2": {"0.5 eV": 29, "0.75 eV": 25, "1 eV": 29, "1.25 eV": 32, "1.5 eV": 33, "2 eV": 17, "3 eV": 17, "5 eV": 10}, "colour_CIELAB": {"L*": 76, "a*": -1, "b*": 0, "C*": 1}, "sunlight_absorbed_by_an_opaque_piece_percent": 43, "daylight_through_a_10_nm_film_percent": 24, "width_of_hyperbolic_range_eV": 0.45, "absorption_of_a_small_sphere_in_water_um2_per_um3": {"400 to 700 nm": 13, "700 to 1350 nm": 4.5}, "mean_interband_ε2_from_800_to_2500_nm": 29}, "structure": {"cell": {"a": 3.095, "b": 10.476, "c": 7.304}, "sites": [["Sc", "4c", 0, 0.0354, 0.25], ["Ru", "8f", 0, 0.3585, 0.0339], ["Si", "4c", 0, 0.7654, 0.25]], "relaxed_in": "r²SCAN", "starting_structure": "a calculated one from the Alexandria database"}, "ground_state": {"method": "r²SCAN", "program": "dft", "energy_above_hull_meV_per_atom": 42, "magnetic_order": "none"}, "notes_on_the_results": {"notes": ["The free electrons' plasma energy is 4.18 eV (2.6 along a, 2.3 along b and 6.3 along c). The plasmon is given for light polarised along c, where the crystal conducts best. That polarisation's ε₁ first rises through zero at 1.86 eV, but with an ε₂ of 14 that is too damped to count as a plasmon. The lowest zero that is sharp, or has little loss, is the plasmon at 20.40 eV.", "Up to 8 eV, the mean ε₂ of the transitions between bands has local peaks of 33 at 1.4 eV and 16 at 4.4 eV. For light polarised along c, the ε₂ of the transitions between bands is already over 1 at 0.3 eV, the lowest energy that is looked at, so no onset is given. A clear window, in which it stays under 1 just above the plasmon, is looked for only where the plasmon lies under 5 eV.", "At 633 nm, by axis, ε is −2.2 + 19i along a, 11 + 19i along b and 1.7 + 13i along c. Depending on the polarisation, it reflects 55% along a, 48% along b and 45% along c, a contrast of 10 points.", "The absorption of a small sphere of it in water has no strong, clear peak between 0.5 and 5 eV, but rises to 50 μm² per μm³ by 5 eV. The sphere's plasmon needs ε₁ near −3.5 and a small ε₂.", "From 0.53 eV to 0.98 eV the crystal is hyperbolic: ε₁ is negative for one polarisation and positive for another, and in both larger in size than ε₂. The loss matters least at 0.72 eV, where ε is 31 + 25i along a, 31 + 18i along b and −69 + 45i along c. Its lower end is set by the positive ε₁, and just beyond it ε is 15 + 16i along b. Its upper end is set by the positive ε₁, and just beyond it ε is 31 + 31i along b."]}, "run_times": {"this_property": ["r²SCAN single point with independent-particle optics (8 atoms, 576 k-points, 288-point k-mesh for the optics, 116 bands, k·p interpolation between the k-points): 2.3 min on 4 vCPUs (Intel Xeon)."]}}